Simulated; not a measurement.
{"formula": "Ba2InRuO6", "space_group": "P-3m1", "property": "magnetic ground state among collinear orders", "method": {"name": "r²SCAN", "program": "dft", "known_error": "On insulators without a U in our tests, it told rightly whether a magnet has a net moment or is an antiferromagnet in 124 of 135, missed measured ordered moments by 0.4 μB on average, and gave an order to 9 of 22 that really have none. Its competing phases and elements may have used one too. Put on one zero, their energies agreed within 0.13 meV per atom in nine of ten, but about one magnetic run in fifty ended in another state."}, "notes": ["The moments are spins alone, and a site's is that within a sphere whose radius is about 0.4 of its atom's shortest bond. That holds only a third to three quarters of a 4d or 5d ion's spin.", "A label such as Ru1 counts that element's sites, in the structure's order.", "A real form can lie above another if it is made at high pressure or temperature. DFT can also misrank two forms, as r²SCAN puts rutile above anatase, and hcp Co above bcc."], "caution": "Some of these results are doubtful; see the notes after them.", "structure": {"cell": {"a": 5.862, "c": 14.509}, "sites": [["Ba", "2c", 0, 0, 0.2473], ["Ba", "2d", "1/3", "2/3", 0.0946], ["Ba", "2d", "1/3", "2/3", 0.4019], ["In", "1a", 0, 0, 0], ["In", "2d", "1/3", "2/3", 0.6514], ["Ru", "1b", 0, 0, 0.5], ["Ru", "2d", "1/3", "2/3", 0.8431], ["O", "6i", 0.1561, 0.8439, 0.5778], ["O", "6i", 0.1728, 0.8272, 0.9155], ["O", "6i", 0.513, 0.487, 0.2427]], "relaxed_in": "r²SCAN", "starting_structure": "a measured one from the Crystallography Open Database"}, "values": {"magnetic_order": "antiferromagnetic", "kind_of_order_is_decided_in_this_method": true, "net_moment_μB_per_formula_unit": 0.0, "site_moments_μB": {"Ru1": [1.59, -1.59], "Ru2": [1.54, -1.54], "O1": [0.12, -0.12], "O2": [0.16, -0.16], "O3": [0.07, -0.07]}, "list_of_orders": [{"order": "the ground state's order (spins opposed in 2/3 of the Ru2–Ru2 pairs at 5.67 Å and 1/3 of the Ru1–Ru2 pairs at 6.02 Å)", "energy_meV_per_magnetic_atom": -22}, {"order": "spins opposed in 2/3 of the Ru2–Ru2 pairs at 5.67 Å and 2/3 of the Ru1–Ru2 pairs at 6.02 Å", "energy_meV_per_magnetic_atom": -22}, {"order": "spins opposed in 1/3 of the Ru2–Ru2 pairs at 5.67 Å and 1/3 of the Ru1–Ru2 pairs at 6.02 Å", "energy_meV_per_magnetic_atom": -17.3}, {"order": "spins opposed in all of the Ru2–Ru2 pairs at 5.67 Å and half of the Ru1–Ru2 pairs at 6.02 Å", "energy_meV_per_magnetic_atom": -15.3}, {"order": "parallel spins", "energy_meV_per_magnetic_atom": 0}]}, "ground_state": {"method": "r²SCAN", "program": "dft", "energy_above_hull_meV_per_atom": 29}, "notes_on_the_results": {"notes": ["By their coarse meshes of k-points, the list's energies can be several meV off.", "The crystal lies 29 meV per atom above another structure of this formula, one from Alexandria in space group Fm-3m.", "Spins are opposed in 2/3 of the Ru2–Ru2 pairs at 5.67 Å and in 2/3 of the Ru1–Ru1 pairs at 5.86 Å. The spins form (100) layers 1.7 Å apart, three up and three down.", "This is the lowest state found from ten collinear starts. The list's distances and energies, per Ru, are from rougher runs with fewer k-points, on the structure relaxed from parallel spins. With the full k-points, and relaxed only where that promised a gain, this state lies 22 meV per Ru below parallel spins. Relaxing this order promised next to no gain, so its structure is the one to which the parallel start relaxed. The list leaves out further states, from −17.3 up.", "Without a U, the gap in r²SCAN of a compound with moments on an open d shell can be several times too narrow.", "The ground state leaves out spin–orbit coupling, which is strong on Ru, and can change or remove the moments, and with them the order and any gap."]}}